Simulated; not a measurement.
{"formula": "LuBi(BO3)2", "space_group": "R-3", "property": "band gap", "method": {"name": "HSE06, without phonons or spin–orbit coupling, but for the values that name the coupling", "program": "dft", "known_error": "In our tests on 56 compounds of Tl, Pb or Bi, HSE06 without spin–orbit coupling missed the measured gap by 0.5 eV on average, and was usually too wide."}, "notes": ["HSE06's band edges were sought on its k-mesh, at points where the ground state's bands lie at or near their edges, and where its own levels pointed to a narrower gap. So a place that symmetry doesn't fix is usually taken from those bands, and is only rough.", "The change that spin–orbit coupling makes to the gap is from HSE06 made self-consistent with it.", "In our tests on 16 gaps under 4 eV, HSE06 with the coupling was 0.2 eV narrower than measured on average, and it can be 1 eV narrower in an ionic crystal.", "Coordinates of k are in the reciprocal axes of the conventional cell."], "structure": {"cell": {"a": 5.025, "c": 16.617}, "sites": [["Lu", "3a", 0, 0, 0], ["Bi", "3b", 0, 0, 0.5], ["B", "6c", 0, 0, 0.2528], ["O", "18f", 0.0215, 0.2844, 0.7473]], "relaxed_in": "r²SCAN", "starting_structure": "a calculated one, made by putting other elements into a structure from the Materials Project or the Crystallography Open Database and relaxing it with the learned potential PET-OMat"}, "values": {"band_gap_eV": 5.25, "gap_type": "indirect", "valence_top_at": "near k = (0.2, 0.15, 0.63)", "conduction_bottom_at": "zone-boundary point k = (0.5, 0, 0.5)", "least_direct_gap_eV": 5.38, "least_direct_gap_at": "zone-boundary point k = (0.5, 0, 0.5)", "band_gap_with_spin_orbit_eV": 4.32, "least_direct_gap_with_spin_orbit_eV": 4.45}, "ground_state": {"method": "r²SCAN", "program": "dft", "energy_above_hull_meV_per_atom": 11, "band_gap_eV": 4.39, "band_gap_with_spin_orbit_eV": 3.47, "magnetic_order": "none"}, "run_times": {"this_property": ["HSE06 single point with band energies, 2 runs (10 atoms): 7 s (32 k-points, bands at 2 k-points) and 19 s (50 k-points, bands at 3 k-points) on 16 vCPUs.", "HSE06+SOC single point with band energies (10 atoms, 32 k-points, bands at 2 k-points): 64 s on 16 vCPUs (Intel Xeon).", "Together these used 24 vCPU-minutes."]}}